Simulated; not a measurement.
{"formula": "Ni3Mn2W(PO4)6", "space_group": "P1", "property": "Bader charges", "method": {"name": "r²SCAN+U (U = 2.4 eV on Ni, 1.7 eV on Mn and 3 eV on W), with Bader's analysis of the density", "program": "our DFT code", "known_error": "In our tests on over 100 crystals, our DFT code's and VASP's mean charges of an element differed by 0.01 e in the median, and by about 0.3 e at most, in perchlorates, where our DFT code's match a calculation with all the electrons."}, "notes": ["Sites are numbered by element in the order of the structure's list, and are given only where an element's atoms differ by 0.05 e or more.", "A Bader charge is not an oxidation state: in a salt it's usually smaller, and in an alloy it also counts how the atoms share the space.", "Our own script averages the atoms' charges, and gives any maximum of the density on a bond between two like atoms of a non-metal or metalloid to those atoms.", "The values leave out spin–orbit coupling.", "The remaining notes are on the crystal's structure and ground state.", "In our tests on oxides, the gap in r²SCAN with a U missed measured ones by 0.5 eV on average, and was about as often too wide as too narrow.", "r²SCAN+U can choose the wrong magnetic order, or give one to a crystal that really has none.", "With a U, an order of the d orbitals can distort a crystal far more than it really does."], "caution": "The crystal's structure or ground state is in some doubt; see the notes after the results.", "values": {"mean_charges_e": {"Ni": 1.51, "Mn": 1.77, "W": 3.29, "P": 3.88, "O": -1.45}, "charges_of_unlike_sites_e": {"Ni1": 1.48, "Ni2": 1.53, "Ni3": 1.52, "Mn1": 1.64, "Mn2": 1.91, "O1": -1.5, "O2": -1.52, "O3": -1.47, "O4": -1.38, "O5": -1.49, "O6": -1.43, "O7": -1.48, "O8": -1.35, "O9": -1.5, "O10": -1.4, "O11": -1.48, "O12": -1.47, "O13": -1.33, "O14": -1.41, "O15": -1.43, "O16": -1.48, "O17": -1.32, "O18": -1.51, "O19": -1.42, "O20": -1.49, "O21": -1.49, "O22": -1.46, "O23": -1.4, "O24": -1.48}, "mean_basin_volumes_Å3": {"Ni": 8.5, "Mn": 10.6, "W": 8.5, "P": 2.9, "O": 15.1}}, "structure": {"cell": {"a": 8.4, "b": 8.438, "c": 8.56, "alpha": 118.81, "beta": 91.17, "gamma": 118.85}, "sites": [["Ni", "1a", 0, 0, 0], ["Ni", "1a", 0.2219, 0.5798, 0.7877], ["Ni", "1a", 0.7209, 0.5786, 0.2893], ["Mn", "1a", 0.3571, 0.3052, 0.6644], ["Mn", "1a", 0.8566, 0.2879, 0.1409], ["W", "1a", 0.5055, 0.0022, 0.4991], ["P", "1a", 0.1081, 0.7882, 0.603], ["P", "1a", 0.3103, 0.4933, 0.1032], ["P", "1a", 0.41, 0.0798, 0.1753], ["P", "1a", 0.6184, 0.781, 0.6887], ["P", "1a", 0.8272, 0.4941, 0.8946], ["P", "1a", 0.9115, 0.0811, 0.387], ["O", "1a", 0.0701, 0.9277, 0.7645], ["O", "1a", 0.1026, 0.2571, 0.5456], ["O", "1a", 0.1123, 0.3433, 0.1059], ["O", "1a", 0.1743, 0.661, 0.627], ["O", "1a", 0.2533, 0.1137, 0.1603], ["O", "1a", 0.2738, 0.9592, 0.5673], ["O", "1a", 0.2966, 0.4645, 0.9121], ["O", "1a", 0.3706, 0.7332, 0.2645], ["O", "1a", 0.3732, 0.864, 0.0302], ["O", "1a", 0.4472, 0.1202, 0.3814], ["O", "1a", 0.455, 0.6113, 0.7099], ["O", "1a", 0.4635, 0.4676, 0.1523], ["O", "1a", 0.5361, 0.8823, 0.6209], ["O", "1a", 0.6129, 0.2586, 0.1971], ["O", "1a", 0.6181, 0.2934, 0.7326], ["O", "1a", 0.6846, 0.6708, 0.5378], ["O", "1a", 0.7436, 0.0933, 0.467], ["O", "1a", 0.7713, 0.9815, 0.8783], ["O", "1a", 0.8135, 0.4557, 0.0566], ["O", "1a", 0.8386, 0.6952, 0.9426], ["O", "1a", 0.8636, 0.8584, 0.3135], ["O", "1a", 0.8959, 0.1216, 0.2312], ["O", "1a", 0.9512, 0.6135, 0.4076], ["O", "1a", 0.9729, 0.4585, 0.8175]], "relaxed_in": "r²SCAN+U (U = 2.4 eV on Ni, 1.7 eV on Mn and 3 eV on W)", "starting_structure": "a calculated one from the Materials Project"}, "ground_state": {"method": "r²SCAN+U", "program": "our DFT code", "energy_above_hull_meV_per_atom": 110, "magnetic_order": "ferromagnetic"}, "notes_on_the_results": {"notes": ["The remaining notes are on the crystal's structure and ground state.", "The crystal's relaxation began in space group R3 with 36 atoms in the primitive cell, and didn't keep that symmetry.", "The ground state's band edges weren't searched for again with spin–orbit coupling, so its gap with that may be too wide."]}, "run_times": {"this_property": ["Our DFT code, r²SCAN+U single point with Bader charges (72 atoms, 108 k-points, spin-polarised): 19 min on 32 vCPUs (AMD EPYC)."]}}